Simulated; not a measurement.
{"formula": "CsCrGeTe3", "space_group": "P2_1/m", "property": "band gap", "method": {"name": "HSE06, without phonons or spin–orbit coupling, but for the values that name the coupling", "program": "dft", "known_error": "In our tests on 44 magnetic insulators of 3d metals, HSE06 missed the measured gap, mostly an edge of absorption, by 0.7 eV on average, and was usually too wide."}, "notes": ["The least direct gap is taken within one spin.", "HSE06's band edges were sought on its k-mesh, at points where the ground state's bands lie at or near their edges, and where its own levels pointed to a narrower gap. So a place that symmetry doesn't fix is usually taken from those bands, and is only rough.", "HSE06 can open a false gap in a magnetic chalcogenide, pnictide or intermetallic compound of V, Cr, Fe, Co or Ni that is really a metal, or make a real gap far too wide: in one of our tests three times the measured one.", "That is with the moments along c, and is only an estimate, since a magnet's band edges may be other states in the two methods.", "Coordinates of k are in the reciprocal axes of the conventional cell.", "The remaining notes are on the crystal's structure and ground state.", "r²SCAN+rVV10 can choose the wrong magnetic order, or give one to a crystal that really has none."], "caution": "The crystal's structure or ground state is in some doubt; see the notes after the results.", "structure": {"cell": {"a": 9.442, "b": 4.077, "c": 11.393, "beta": 113.97}, "sites": [["Cs", "2e", 0.2201, 0.25, 0.2659], ["Cr", "2e", 0.6307, 0.25, 0.1567], ["Ge", "2e", 0.1139, 0.25, 0.5477], ["Te", "2e", 0.1502, 0.25, 0.7913], ["Te", "2e", 0.5835, 0.25, 0.9052], ["Te", "2e", 0.6692, 0.25, 0.4156]], "relaxed_in": "r²SCAN+rVV10", "starting_structure": "a calculated one from the Open Quantum Materials Database"}, "values": {"band_gap_eV": 0.93, "gap_type": "indirect", "valence_top_at": "near k = (0.08, 0.09, −0.11)", "conduction_bottom_at": "near k = (0.45, 0.26, −0.47)", "least_direct_gap_eV": 1.03, "least_direct_gap_at": "near k = (0, 0.09, 0.01)", "band_gap_with_spin_orbit_eV": 0.78}, "ground_state": {"method": "r²SCAN+rVV10", "program": "dft", "energy_above_hull_meV_per_atom": 14, "band_gap_eV": 0.67, "band_gap_with_spin_orbit_eV": 0.52, "magnetic_order": "ferromagnetic", "kind_of_order_is_decided_in_this_method": false}, "notes_on_the_results": {"notes": ["Both edges belong to the majority spin.", "The gap with spin–orbit coupling is HSE06's, less the 0.15 eV that the coupling takes from the gap in r²SCAN+rVV10 on this structure.", "The remaining notes are on the crystal's structure and ground state.", "The magnetic order is undecided, since the lowest states are too close to rank with confidence.", "The gap depends on the order: in r²SCAN+rVV10 and on the same k-points, another state, with opposed spins and no net moment, has a gap that is 0.07 eV wider."]}, "run_times": {"this_property": ["HSE06 single point with band energies, 2 runs (12 atoms, 18 k-points, bands at 11 k-points, spin-polarised): 63 to 98 s each on 16 vCPUs (Intel Xeon).", "PBEsol+U single point, 6 runs (12 atoms, 8 k-points, spin-polarised): 9 to 18 s each on 4 vCPUs (Intel Xeon), summing to 89 s.", "PBEsol+U search for the lowest filling of the orbitals (12 atoms, 8 k-points, spin-polarised, light settings): 2.5 min on 4 vCPUs (Intel Xeon).", "Together these used 59 vCPU-minutes."]}}